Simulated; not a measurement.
{"reaction": "MoOF3 + SiH4 → Mo(O)HF2 + SiH3F", "what": "Exchange of F in trifluorooxomolybdenum with SiH4, giving the hydride and SiH3–F, in the gas", "about": "Each species is calculated as one uncharged molecule in vacuum, in its lowest form found, whatever its form in a real solid, liquid or vapour. Molecules are chosen to fill series, and some have never been made.", "series": ["Exchange of X in Mo(O)X3 with SiH4, giving the hydride and SiH3–X, in the gas", "Exchange of F in MoOF3 with a co-reactant, in the gas"], "method": {"program": "The DFT code, in Gaussian basis sets, with all electrons and scalar relativity (X2C).", "structures": "Shapes, conformers and spins were searched with the learned potential OrbMol-v2. The lowest few of each spin were then relaxed in PBE0-D3(BJ), which also gave the harmonic vibrations. That used x2c-TZVPPall on C and H, and the energies' basis on other atoms.", "energies": "Single points on those structures, each with a search for lower electronic states, in x2c-TZVPPall (quadruple zeta from K on) with added diffuse functions, and with no counterpoise correction. Open shells are unrestricted, and so is a singlet where that lowers it. Each species has the spin that is lowest in ωB97M-V, which is the main method. ωB97M(2) is a double hybrid. Its second-order term can fail badly for a partly filled d shell, above all in the first row.", "CCSD(T)": "On restricted Hartree–Fock orbitals, in x2c-TZVPPall, plus MP2's change on going to x2c-QZVPPall with added diffuse functions. Hf to Hg instead have cc-pwCVTZ-PP and cc-pwCVQZ-PP, with core potentials. The valence is correlated, with any shells just under it, and the rest is frozen. It isn't extrapolated to a complete basis.", "thermal_terms": "An ideal gas at 1 bar, of rigid rotors with PBE0-D3(BJ)'s unscaled harmonic vibrations. The entropy of modes under about 100 cm⁻¹ is damped by Grimme's formula. Only one conformer counts, so entropies and free energies of floppy molecules are rough. All the methods share these terms, and the spin–orbit shift.", "charges_and_bond_orders": "Intrinsic charges and spin populations come from the DFT code's own form of intrinsic atomic orbitals, and bond orders are Wiberg–Mayer indices in similar orbitals.", "spin_orbit_coupling": "Its shift is that of self-consistent two-component PBE0, in a triple-zeta basis with spin–orbit core potentials on heavy atoms. A light degenerate radical has its first-order lowering instead, and a free F, Cl or Br atom has its hydride's shift plus that lowering (an atom's from the DFT code's built-in PBE atom)."}, "check_against_measurements": "This reaction counts as unchecked, as the check had too few cases like it. On 30 measured exchange enthalpies (nearly all the mean, per ligand, of replacing all of a centre's halides, methyls or hydrides with HF or water), ωB97M-V is off by a mean of 5 kJ/mol (11%), and passes the marks that were set beforehand.", "check_of_the_search": "Of 139 random reactions that were searched again, with 2.5 times the effort and other random starts, 0 of 263 species and 2 of 32 saddles came out over 4 kJ/mol lower. The largest fall in a barrier was 41 kJ/mol (13%). The reaction enthalpies moved by a mean of 0.1 kJ/mol (0.04%). That leaves out 1 whose repeat hadn't ended.", "products_less_reactants": {"enthalpy_at_298_K_kJ_per_mol": {"ωB97M-V": -44.7, "PBE0-D3(BJ)": -38.2, "r²SCAN-D4": -31.7, "ωB97M(2)": -40.9, "CCSD(T)": -57.8}, "agreement": "The 5 values agree on its sign. They span 26 kJ/mol, or 58% of ωB97M-V's.", "its_parts_kJ_per_mol": {"ωB97M-V electronic energy": -45.4, "spin–orbit shift": 0.2, "PBE0-D3(BJ) zero-point energy": 3.2, "heating to 298 K": -2.6}, "PBE0-D3(BJ)_entropy_at_298_K_J_per_mol_K": 5, "ωB97M-V_Gibbs_energy_at_1_bar_kJ_per_mol": {"298 K": -46, "500 K": -48, "700 K": -51}, "D3(BJ)_dispersion's_part_of_PBE0's_value_kJ_per_mol": 0.2}, "barrier": {"path": "One step, in the reactant's spin, in which one molecule of silane passes a hydrogen to the centre and takes the ligand, through a four-membered ring. No other mechanism was searched, and one may be faster.", "search": "It's the lowest found in 16 tries with the learned potential OrbMol-v2, refined in PBE0-D3(BJ). It was followed downhill to both sides in PBE0-D3(BJ) too.", "check_against_measurements": "This kind of step is unchecked, as the check had no such case. A check on 9 measured activation energies (of β-hydride elimination from alkyls of B, Al and Ga, and of the decay of SiH4, Si2H6 and GeH4) missed its marks, as only 5 gave a saddle in PBE0. With ωB97M-V added for such saddles, 9 of the same cases give one, and ωB97M-V is off by a mean of 10 kJ/mol (6.3%), and most on Si2H6, whose saddle lies under its products. Its changes between like molecules are 83% off, and too few are clear for a verdict.", "from_the_separate_reactants_to_the_saddle_without_tunnelling": {"enthalpy_at_298_K_kJ_per_mol": {"ωB97M-V": 15.7, "PBE0-D3(BJ)": 13.1, "r²SCAN-D4": 13.0, "ωB97M(2)": 17.1, "CCSD(T)": 11.8}, "agreement": "The 5 values agree on its sign. They span 5 kJ/mol, or 34% of ωB97M-V's.", "its_parts_kJ_per_mol": {"ωB97M-V electronic energy": 11.3, "spin–orbit shift": 0.2, "PBE0-D3(BJ) zero-point energy": 9.3, "heating to 298 K": -5.1}, "PBE0-D3(BJ)_entropy_at_298_K_J_per_mol_K": -160, "ωB97M-V_Gibbs_energy_at_1_bar_kJ_per_mol": {"298 K": 63, "500 K": 96, "700 K": 127}, "D3(BJ)_dispersion's_part_of_PBE0's_value_kJ_per_mol": -10.3}, "saddle_in_PBE0-D3(BJ)": {"imaginary_wavenumber_cm⁻¹": 266, "breaking": [{"bond": "Si–H", "length_Å": 1.751, "order": 0.42}, {"bond": "Mo–F", "length_Å": 2.052, "order": 0.35}], "forming": [{"bond": "Mo–H", "length_Å": 1.812, "order": 0.41}, {"bond": "F–Si", "length_Å": 1.86, "order": 0.33}], "moving_hydrogen's_intrinsic_charge_e": -0.21, "centre's_intrinsic_charge_e": 1.76, "atoms_Å": "Mo 0.000 0.000 0.000; O 1.128 0.991 -0.653; F -0.648 0.736 1.803; F 0.658 -1.415 1.019; F -0.531 -1.189 -1.332; Si -2.121 1.701 1.204; H -1.630 0.768 -0.194; H -1.379 2.963 1.028; H -2.700 1.441 2.542; H -3.325 1.766 0.322"}}, "rates": {"method": "Transition-state theory for this one path, with no tunnelling or recrossing, for a free precursor molecule in 100 Pa of the co-reactant. It's capped where the step or its reverse would outrun the collisions of hard spheres 5 Å across. It's the forward rate alone, in the high-pressure limit, so a small molecule at a reactor's pressure can be far slower, and a surface far faster. The rates aren't checked against measurements, and an error of 10 kJ/mol changes one 8-fold at 300 °C. The methods share their entropies, whose error can be tenfold too, and isn't in the spread.", "200 °C": {"log10_of_the_rate_per_s": {"ωB97M-V": -0.1, "PBE0-D3(BJ)": 0.2, "r²SCAN-D4": 0.2, "ωB97M(2)": -0.2, "CCSD(T)": 0.3}, "spread_across_methods_in_powers_of_ten": 0.6, "in_ωB97M-V": {"set_by": "the saddle", "ΔH_kJ_per_mol": 16, "log10_of_the_prefactor_of_exp(−ΔH/RT)_per_s": 1.7}}, "300 °C": {"log10_of_the_rate_per_s": {"ωB97M-V": 0.3, "PBE0-D3(BJ)": 0.5, "r²SCAN-D4": 0.5, "ωB97M(2)": 0.2, "CCSD(T)": 0.6}, "spread_across_methods_in_powers_of_ten": 0.5, "in_ωB97M-V": {"set_by": "the saddle", "ΔH_kJ_per_mol": 16, "log10_of_the_prefactor_of_exp(−ΔH/RT)_per_s": 1.8}}, "400 °C": {"log10_of_the_rate_per_s": {"ωB97M-V": 0.6, "PBE0-D3(BJ)": 0.8, "r²SCAN-D4": 0.8, "ωB97M(2)": 0.5, "CCSD(T)": 0.9}, "spread_across_methods_in_powers_of_ten": 0.4, "in_ωB97M-V": {"set_by": "the saddle", "ΔH_kJ_per_mol": 17, "log10_of_the_prefactor_of_exp(−ΔH/RT)_per_s": 1.9}}}, "species": [{"species": "MoOF3", "name": "trifluorooxomolybdenum", "formula": "F3MoO", "spin": "doublet", "⟨S²⟩_in_ωB97M-V": 0.753, "starts_relaxed": {"by the learned potential": 16, "by DFT, until clearly higher": 5}, "in_PBE0-D3(BJ)": {"bonds_to_the_centre": [{"ligand": "O", "count": 1, "distances_Å": {"Mo–O": 1.646}, "bond_order": 2.01, "relaxed_force_constant_N_per_m": 929, "ligand's_intrinsic_charge_e": -0.47}, {"ligand": "F", "count": 3, "distances_Å": {"Mo–F": 1.85}, "bond_order": 0.72, "relaxed_force_constant_N_per_m": 432, "ligand's_intrinsic_charge_e": -0.5}], "angles_degrees": {"F–Mo–F": [95, 110], "F–Mo–O": [108, 123]}, "centre's_charge_e": {"intrinsic": 1.93, "Bader": 2.64}, "centre's_intrinsic_spin_population": 0.89, "dipole_moment_D": 1.33, "highest_filled_level_eV": -7.37, "orbital_gap_eV": 3.67, "zero_point_energy_kJ_per_mol": 23.8, "entropy_at_298_K_J_per_mol_K": 349, "strongest_harmonic_infrared_bands_[cm⁻¹,km/mol]": [[208, 13], [280, 10], [688, 273], [719, 144], [1083, 181]], "atoms_Å": "Mo 0.000 0.000 0.000; O -0.029 1.241 -1.081; F -0.844 0.083 1.644; F 1.765 -0.510 0.231; F -0.511 -1.547 -0.880"}}, {"species": "SiH4", "name": "silane", "formula": "H4Si", "smiles": "[SiH4]", "spin": "singlet"}, {"species": "Mo(O)HF2", "name": "difluorohydridooxomolybdenum", "formula": "HF2MoO", "spin": "doublet", "⟨S²⟩_in_ωB97M-V": 0.755, "starts_relaxed": {"by the learned potential": 16, "by DFT, until clearly higher": 5}, "in_PBE0-D3(BJ)": {"bonds_to_the_centre": [{"ligand": "O", "count": 1, "distances_Å": {"Mo–O": 1.645}, "bond_order": 2.05, "relaxed_force_constant_N_per_m": 934, "ligand's_intrinsic_charge_e": -0.46}, {"ligand": "H", "count": 1, "distances_Å": {"Mo–H": 1.669}, "bond_order": 0.88, "relaxed_force_constant_N_per_m": 238, "ligand's_intrinsic_charge_e": -0.13}, {"ligand": "F", "count": 2, "distances_Å": {"Mo–F": 1.858}, "bond_order": 0.72, "relaxed_force_constant_N_per_m": 429, "ligand's_intrinsic_charge_e": -0.51}], "angles_degrees": {"F–Mo–F": [114], "F–Mo–H": [100], "F–Mo–O": [120], "H–Mo–O": [96]}, "centre's_charge_e": {"intrinsic": 1.6, "Bader": 2.32}, "centre's_intrinsic_spin_population": 0.99, "dipole_moment_D": 0.33, "highest_filled_level_eV": -7.59, "orbital_gap_eV": 4.29, "zero_point_energy_kJ_per_mol": 36.8, "entropy_at_298_K_J_per_mol_K": 321, "strongest_harmonic_infrared_bands_[cm⁻¹,km/mol]": [[667, 50], [683, 197], [716, 50], [1086, 172], [2021, 59]], "atoms_Å": "Mo 0.000 0.000 0.000; O 0.850 -1.073 -0.913; H 0.960 1.318 -0.354; F 0.174 -0.018 1.850; F -1.637 0.637 -0.606"}}, {"species": "SiH3F", "name": "fluorosilane", "formula": "H3FSi", "spin": "singlet", "starts_relaxed": {"by the learned potential": 16, "by DFT, until clearly higher": 3}, "in_PBE0-D3(BJ)": {"bonds_to_the_centre": [{"ligand": "H", "count": 3, "distances_Å": {"Si–H": 1.481}, "bond_order": 0.93, "relaxed_force_constant_N_per_m": 290, "ligand's_intrinsic_charge_e": -0.15}, {"ligand": "F", "count": 1, "distances_Å": {"Si–F": 1.601}, "bond_order": 0.66, "relaxed_force_constant_N_per_m": 518, "ligand's_intrinsic_charge_e": -0.57}], "angles_degrees": {"F–Si–H": [108], "H–Si–H": [111]}, "centre's_charge_e": {"intrinsic": 1.01, "Bader": 2.88}, "dipole_moment_D": 1.3, "highest_filled_level_eV": -9.79, "orbital_gap_eV": 9.32, "zero_point_energy_kJ_per_mol": 71.4, "entropy_at_298_K_J_per_mol_K": 239, "strongest_harmonic_infrared_bands_[cm⁻¹,km/mol]": [[717, 103], [871, 65], [954, 155], [979, 183], [2250, 287]], "atoms_Å": "Si 0.000 0.000 0.000; H 0.004 1.118 -0.970; H -0.949 0.270 1.104; H 1.362 -0.237 0.529; F -0.480 -1.324 -0.762"}}], "run_times": ["search over shapes, conformers and spins, with the learned potential OrbMol-v2, 4 runs (5 atoms): 10 to 19 s each on 4 vCPUs (AMD EPYC, Intel Xeon).", "PBE0-D3(BJ) relaxations and vibrations, in the DFT code, 4 runs (5 atoms): 10 to 855 s each on 4 vCPUs (AMD EPYC).", "single points in four functionals, with PBE0's charges and bond orders, in the DFT code, 5 runs (5 to 10 atoms): 12 to 130 s each on 4 vCPUs (AMD EPYC).", "PBE0 single points without and with spin–orbit coupling, in the DFT code, 5 runs (5 to 10 atoms): 2 to 122 s each on 4 vCPUs (AMD EPYC).", "CCSD(T) in a triple-zeta basis, and MP2 in a quadruple-zeta one, in the DFT code, 2 runs (5 atoms): 73 to 148 s each on 8 vCPUs (AMD EPYC).", "CCSD(T) in a triple-zeta basis, and MP2 in a quadruple-zeta one, in the DFT code, 2 runs (5 atoms): 4 to 5 s each on 4 vCPUs (AMD EPYC).", "search for the saddle point, with the learned potential OrbMol-v2 (10 atoms): 139 s on 4 vCPUs (AMD EPYC).", "PBE0-D3(BJ) saddle search and vibrations, in the DFT code (10 atoms): 1,059 s on 4 vCPUs (AMD EPYC).", "CCSD(T) in a triple-zeta basis, and MP2 in a quadruple-zeta one, in the DFT code (10 atoms): 415 s on 16 vCPUs (AMD EPYC)."]}